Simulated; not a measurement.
{"formula": "KAg2YBr6", "space_group": "R3", "property": "orbital make-up of the electronic states", "method": {"name": "r²SCAN+rVV10, with Löwdin's projections of the states", "program": "our DFT code", "known_error": "In our tests on 61 crystals, our DFT code and VASP agreed within 0.05 eV on a centre and 1 point on a share nine times in ten, but another choice of orbitals often changes a share by 10 to 60% of itself, and typically moves a centre by 0.1 eV, or by 0.3 for an early metal's d and 0.7 for a metal's p."}, "notes": ["Our DFT code projects the states on free atoms' orbitals, made orthogonal by Löwdin's method, and our own script averages over energy, so counts and shares are approximate.", "A shell's centre is the mean energy of the middle 80% of its filled states, over all its element's atoms, and its marks are the means around their 10% and 90% points. Its count includes its share of the bonds, so a formally empty shell has one too.", "Energies are from the valence-band top, and states are counted down to −12 eV, or −17 for K 3p, Y 4d and Br 4p. A shell may have gaps between its marks, so its centre is a mean and needn't be a level. Weight in a distant band can pull a mark far out, and the centre too.", "The shares of the highest filled and the lowest empty state are means over any states that are degenerate with them. Those within 0.3 eV can differ, since a flatter band nearby can outweigh that state.", "The d shell of Y is wide enough to take in part of the neighbours' states, so its weight in the filled states can be too high.", "These states are calculated without spin–orbit coupling, which would split Br 4p.", "The remaining notes are on the crystal's structure and ground state.", "r²SCAN+rVV10 puts Cu's and Ag's filled d levels too high, so such a compound's gap is typically 1 to 2 eV too narrow, and can close."], "caution": "Some of these results are doubtful; see the notes after them.", "structure": {"cell": {"a": 7.262, "c": 20.064}, "sites": [["K", "3a", 0, 0, 0], ["Ag", "3a", 0, 0, 0.1858], ["Ag", "3a", 0, 0, 0.7022], ["Y", "3a", 0, 0, 0.5162], ["Br", "9b", 0.0033, 0.3307, 0.4424], ["Br", "9b", 0.0668, 0.7249, 0.2705]], "relaxed_in": "r²SCAN+rVV10", "starting_structure": "a calculated one from the Alexandria database"}, "values": {"filled_shells": {"K 3p": {"electrons_per_atom": 6.0, "centre_eV": -12.84, "lower_mark_eV": -12.9, "upper_mark_eV": -12.8}, "Ag 4d": {"electrons_per_atom": 9.9, "centre_eV": -2.31, "lower_mark_eV": -3.6, "upper_mark_eV": -0.9}, "Y 4d": {"electrons_per_atom": 1.6, "centre_eV": null, "lower_mark_eV": null, "upper_mark_eV": -1.7}, "Br 4p": {"electrons_per_atom": 5.5, "centre_eV": -2.5, "lower_mark_eV": -3.9, "upper_mark_eV": -1.0}}, "shares_within_0.3_eV_of_the_valence_band_top_percent": {"Br 4p": 58, "Ag 4d": 40, "Y 4d": 1, "the rest": 1}, "shares_within_0.3_eV_of_the_conduction_band_bottom_percent": {"Br 4p": 7, "Y 4d": 3, "the rest": 90}, "shares_of_the_highest_filled_state_percent": {"Br 4p": 59, "Ag 4d": 40, "Y 4d": 1, "the rest": 1}, "shares_of_the_lowest_empty_state_percent": {"Br 4p": 4, "Y 4d": 1, "the rest": 95}}, "ground_state": {"method": "r²SCAN+rVV10", "program": "our DFT code", "energy_above_hull_meV_per_atom": 41, "magnetic_order": "none"}, "notes_on_the_results": {"notes": ["Part of Y 4d lies far down, among the s bands, which pull its lower mark down to −13.9 eV, and can pull its centre too, which comes out at −4.00 eV, so neither is given as a value.", "The highest energy at which K 3p holds most of the states is −12.82 eV, and the next band begins 8.40 eV above that.", "The rest of the states lies in shells that aren't named, such as most elements' outer s, or in no orbital, as between the atoms. At the conduction-band bottom it is so large that the named shells are a poor description. Most metals' empty p shells aren't projected on, so their neighbours' counts and shares take in part of that weight."]}, "run_times": {"this_property": ["Our DFT code, r²SCAN+rVV10 single point with density of states (10 atoms, 4×4×4 k-mesh, 9×9×9 k-mesh for the density of states): 50 s on 16 vCPUs (Intel Xeon)."]}}